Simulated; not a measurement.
{"formula": "La2(CN2)3", "space_group": "C2/m", "property": "refractive index and optical absorption", "method": {"name": "r²SCAN by independent particles, moved to HSE06's gap, without excitons, local fields, phonons or spin–orbit coupling", "program": "dft", "known_error": "In our tests on 54 crystals with direct gaps over 1.2 eV, it missed the refractive index measured below the gap by 3% on average, while Abbe numbers were about a quarter too high, and absorption near the edge was often only half the measured."}, "notes": ["Local fields, which are strong in a molecule or a molecular ion, would lower the index most along its bonds, and can halve the birefringence. r²SCAN misplaces the f levels of La, so the transitions from or to them are unreliable.", "The onsets share the error of HSE06's gap. In our tests on 150 semiconductors to which it gave 1 to 4 eV, HSE06 missed the measured gap by 0.3 eV on average, and was up to about 1 eV too narrow in ionic ones.", "Coordinates of k are in the reciprocal axes of the conventional cell.", "The remaining notes are on the crystal's structure and ground state.", "The gap in r²SCAN is typically 20 to 30% too narrow, by our tests."], "caution": "The crystal's structure or ground state is in some doubt; see the notes after the results.", "values": {"refractive_index_at_long_wavelengths": 2.06, "electronic_permittivity": 4.23, "refractive_index_at_589_nm": 2.13, "refractive_index_at_589_nm_by_polarisation": {"along b": 1.81, "at 3° from a": 1.85, "nearly perpendicular to the ab plane": 2.61}, "birefringence_at_long_wavelengths": 0.71, "birefringence_at_589_nm": 0.796, "abbe_number": 21, "onset_of_direct_absorption_at_1_per_μm_eV": 3.84, "onset_above_band_gap_eV": 0.04, "onset_of_direct_absorption_at_10_per_μm_eV": 4.69, "direct_absorption_at_589_nm_per_μm": 0, "efficiency_of_an_ideal_solar_cell_0.5_μm_thick_by_direct_absorption_percent": 0.2}, "structure": {"cell": {"a": 15.159, "b": 4.085, "c": 5.368, "beta": 96.68}, "sites": [["La", "4i", 0.1352, 0, 0.5746], ["C", "2a", 0, 0, 0], ["C", "4i", 0.328, 0, 0.9052], ["N", "4i", 0.0103, 0, 0.2297], ["N", "4i", 0.3114, 0, 0.6735], ["N", "4i", 0.3415, 0, 0.1324]], "relaxed_in": "r²SCAN", "starting_structure": "a calculated one, made by putting other elements into a structure from the Materials Project or the Crystallography Open Database and relaxing it with the learned potential PET-OMat"}, "ground_state": {"method": "r²SCAN", "program": "dft", "energy_above_hull_meV_per_atom": 0, "magnetic_order": "none"}, "notes_on_the_results": {"notes": ["Every transition is moved up by 0.76 eV, which makes the least direct gap 3.83 eV, as in HSE06. The band gap in HSE06 is 3.80 eV, and without phonons nothing is absorbed between the two.", "The transition across r²SCAN's least direct gap, at a point near k = (1, 0.33, 0), is weak: its Kane energy 2|p|²/m is 0.40 eV, as a mean over polarisations. The first transition at that point whose mean Kane energy is 1 eV or more lies 0.82 eV higher.", "Some polarisation reaches 1 per μm at 3.83 eV, and at 4.60 eV all of them do, a spread of 0.77 eV. The first polarisation lies nearly perpendicular to the ab plane and the last along a, 86° apart. In between, the strongest absorption falls back to 1.9 per μm, at 4.52 eV.", "Up to 11 eV, the mean ε₂, smoothed, has 6 peaks, of which the lowest in energy and the most prominent are 0.49 at 4.0 eV, 6.1 at 5.4 eV, 5.0 at 7.4 eV and 3.7 at 9.1 eV.", "The remaining notes are on the crystal's structure and ground state.", "Learned potentials relaxed some other structures of this formula and put them higher, and DFT didn't calculate them, so one may still be lower."]}, "run_times": {"this_property": ["HSE06 single point with band energies (11 atoms, 36 k-points, bands at 4 k-points): 12 s on 16 vCPUs (AMD EPYC).", "r²SCAN single point with independent-particle optics, 2 runs (11 atoms, 120 k-points): 11 s (1 k-point for the optics, 43 empty bands) and 3.3 min (60 empty bands) on 4 vCPUs (AMD EPYC).", "Together these used 17 vCPU-minutes."]}}